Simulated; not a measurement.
{"fragment": "SiCl3F", "formula": "SiCl3F", "face": "tetragonal WSi₂(112)", "about": "Part of a network of reactions for the thermal atomic layer deposition of WSi2 on itself. The slab was cut from the crystal at rev-vdW-DF2's lattice (a = 3.226, c = 7.858 Å), and is 8.4 Å thick, with its lowest 57% of atoms held and Si outermost. In rev-vdW-DF2 it had the lowest surface energy of 19 endings of 9 low-index faces that aren't polar, each in its smallest cell, at chemical potentials midway between those of the film's equilibria with its two neighbouring solids. In rev-vdW-DF2's tests of this slab with Cl, CO and an adatom, a finer k-mesh than the energies' moved an energy of adsorption by up to 0.005 eV (0.3%), a wider cell (where the site was the same) by 0.04 eV (2.4%), and more held layers by 0.09 eV (5.5%), where the percentages are of those energies' mean size. Its outer atoms shift off their symmetric places, in patterns that lie within 0.02 eV a cell of one another. The film is taken to be this form of the crystal, though it may grow in another, or be amorphous.", "method": "Plane-wave PAW DFT. rev-vdW-DF2 made the structures and vibrations, from starts that learned potentials proposed, and r²SCAN+rVV10, optB88-vdW and RPBE are single points on those structures. optB88-vdW is close kin to rev-vdW-DF2, so their agreement shows little, and RPBE has no dispersion, so it binds large fragments too weakly. A star marks what is adsorbed. Each fragment is alone in its cell on a clean face, where a film that grows is crowded and rough. Energies are electronic, with no zero-point energy unless they say so. The slab is W24Si60, with its lowest 48 atoms held, in a cell of 1.24 nm² by 27.5 Å, with a dipole correction. Its k-mesh is 2×2 shifted for structures and 3×3 for energies, which are extrapolated from a Gaussian smearing of 0.2 eV. Each energy had a search for lower electronic states. rev-vdW-DF2's also tested for a magnet, and the other methods have spin only where it found one. Free molecules and solids were relaxed in rev-vdW-DF2 too, in cells and meshes of their own, and each method has one cutoff for them and the slab. Atoms count as bonded within 1.22 times the sum of their covalent radii plus 0.1 Å, and hollows of different stacking aren't told apart. Wavenumbers are with the slab held still, so by the reduced mass the stretch of a bond to one of its atoms is too low, by up to about half where that atom is much the lighter.", "search": "The learned potential PET-MAD relaxed 112 starts, which were made by bringing the free molecule down onto the face, so a form that lies behind a barrier isn't among them. It then tried 96 changes to the lowest. Another learned potential relaxed 144 more starts. DFT relaxed 5 of the proposed structures.", "known_errors": ["Against 9 binding energies of H, O and small molecules on Ru, Rh and Ir, derived from measurements, the mean absolute error was 0.33 eV (29% of the mean size) in rev-vdW-DF2, 0.49 (43%) in r²SCAN+rVV10, 0.33 (29%) in optB88-vdW and 0.29 (25%) in RPBE. In rev-vdW-DF2, all of them were too strong. RPBE's error is mostly that of NH₃ and two alkanes, which it binds too weakly or not at all. In rev-vdW-DF2, 7 differences between them of over 0.2 eV (0.61 on average) were 25% off, and 100% had the right sign. So rev-vdW-DF2 missed our pass mark (0.2 eV and 25%, with differences under 50% off and 85% right in sign). Trends between faces are barely tested. No measured case had a halogen, a precursor or a large ligand, or was on Mo or a compound.", "A random 75 early fragments were searched again, about three times as hard and from another seed. In rev-vdW-DF2 that found a state over 0.1 eV lower (3% of a mean formation energy) in 6 of them, by at most 0.8 eV. The larger ones among them had had about 50 to 65 starts on PET-MAD, where later ones have 112."], "adsorption_energy_eV": {"reaction": "SiCl3F(g) → SiCl3F*", "rev-vdW-DF2": -0.4, "r²SCAN+rVV10": -0.41, "optB88-vdW": -0.5, "RPBE": 0.22, "range": "0.72 eV, 188% of their mean size (0.10 eV without RPBE)", "signs": "differ, but only by RPBE's"}, "formation_energy_eV": {"reaction": "HF(g) + SiH4(g) + 3 HCl(g) → SiCl3F* + 4 H2(g)", "rev-vdW-DF2": -4.03, "r²SCAN+rVV10": -4.28, "optB88-vdW": -4.26, "RPBE": -2.99, "range": "1.29 eV, 33% of their mean size (0.25 eV without RPBE)", "signs": "agree"}, "desorption": {"about": "Whole, by detailed balance with an ideal gas, assuming that every collision sticks with no barrier, on 15 sites a nm². It may react sooner. The adsorbate's atoms vibrate harmonically on a rigid slab, with imaginary modes and those under 50 cm⁻¹ raised to that, which understates the entropy of what is loosely bound.", "°C": [200, 300, 400], "rev-vdW-DF2_zero_point_change_on_adsorbing_eV": 0.02, "free_energy_of_adsorption_at_10_Pa_eV": {"rev-vdW-DF2": [0.81, 1.05, 1.28], "r²SCAN+rVV10": [0.8, 1.04, 1.27], "optB88-vdW": [0.71, 0.95, 1.18]}, "log10_rate_constant_per_s": {"rev-vdW-DF2": [12.5, 13.0, 13.4], "r²SCAN+rVV10": [12.3, 12.9, 13.2], "optB88-vdW": [11.4, 12.1, 12.6], "range": [1.1, 0.9, 0.8]}, "unbound_at_this_structure_or_too_weakly_bound_for_a_rate_in": ["RPBE"]}, "in_rev-vdW-DF2": {"bonded": "no bond to the slab", "bonds_to_the_slab_Å": "none, and the nearest contact is 3.71 Å", "own_bonds_Å": {"F1–Si2": 1.59, "Si2–Cl3": 2.03, "Si2–Cl4": 2.03, "Si2–Cl5": 2.03}, "bader_charge_e": -0.04, "bader_charges_e": {"F1": -0.84, "Si2": 2.99, "Cl3": -0.74, "Cl4": -0.73, "Cl5": -0.73}, "work_function_eV": {"clean": 4.63, "with_it": 4.71}, "largest_move_of_a_slab_atom_Å": 0.03, "wavenumbers_cm-1": "4 16 19 36 37 40 153 154 219 261 261 435 597 598 899", "structure_Å": "F1 0.00 0.00 5.30; Si2 0.21 -0.09 3.73; Cl3 -1.59 -0.39 2.85; Cl4 1.03 1.66 3.09; Cl5 1.46 -1.65 3.34"}, "run_times": ["a search for a fragment's poses with the learned potential PET-MAD (89 atoms): 477 s on 16 vCPUs (AMD EPYC).", "relaxations with a learned potential, and not DFT (89 atoms): 14 s on one shared H100.", "rev-vdW-DF2 relaxation of a slab, 6 runs (84 to 89 atoms): 26 to 249 s each on 16 vCPUs (AMD EPYC).", "rev-vdW-DF2 single point on a slab, with a search for lower electronic states, 3 runs (84 to 89 atoms): 15 to 313 s each on 16 vCPUs (AMD EPYC).", "r²SCAN+rVV10 single point on a slab, with a search for lower electronic states, 2 runs (84 to 89 atoms): 90 to 128 s each on 16 vCPUs (AMD EPYC).", "optB88-vdW single point on a slab, with a search for lower electronic states, 2 runs (84 to 89 atoms): 30 to 68 s each on 16 vCPUs (AMD EPYC).", "RPBE single point on a slab, with a search for lower electronic states, 2 runs (84 to 89 atoms): 39 to 45 s each on 16 vCPUs (AMD EPYC, Intel Xeon).", "rev-vdW-DF2 force constants of an adsorbate by finite differences in the DFT code (89 atoms): 531 s on 16 vCPUs (AMD EPYC)."]}